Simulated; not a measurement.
{"formula": "Ag2AtF·H2O", "space_group": "P2_1", "property": "refractive index and optical absorption", "method": {"name": "r²SCAN+rVV10 by independent particles, moved to HSE06's gap, without excitons, local fields, phonons or spin–orbit coupling", "program": "dft", "known_error": "In our tests on 54 crystals with direct gaps over 1.2 eV, it missed the refractive index measured below the gap by 3% on average, while Abbe numbers were about a quarter too high, and absorption near the edge was often only half the measured."}, "notes": ["If p, d or f levels of At form a band edge, spin–orbit coupling mixes them, which can shrink the spread between polarisations.", "The onsets share the error of HSE06's gap. We have no test against measurement on compounds of Po or At, and in our tests on 56 of Tl, Pb or Bi, HSE06 without spin–orbit coupling missed the measured gap by 0.5 eV on average, and was usually too wide.", "The remaining notes are on the crystal's structure and ground state.", "Nearly all the compounds of At from which the hull is built are copies of like elements' compounds, so a missing competing phase is likelier than usual.", "Spin–orbit coupling, left out unless a result names it, is strong in At. In our r²SCAN tests it raised four astatides' formation energies by 0.2 eV per At atom, lowered KAtF₄'s by as much, and narrowed the astatides' gaps by up to 0.9 eV.", "The ground state's two gaps alone don't show whether spin–orbit coupling has inverted the bands.", "r²SCAN+rVV10 puts Cu's and Ag's filled d levels too high, so such a compound's gap is typically 0.6 to 1.1 eV too narrow, and can close.", "With spin–orbit coupling a gap in r²SCAN+rVV10 is usually too narrow, unless the bands are inverted, so it needn't be nearer the real one than the gap without."], "caution": "Some of these results are doubtful; see the notes after them.", "values": {"refractive_index_at_long_wavelengths": 2.31, "electronic_permittivity": 5.33, "refractive_index_at_589_nm": 2.56, "refractive_index_at_589_nm_by_polarisation": {"perpendicular to the ab plane": 2.19, "along b": 2.61, "along a": 2.84}, "birefringence_at_long_wavelengths": 0.409, "birefringence_at_589_nm": 0.643, "abbe_number": null, "onset_of_direct_absorption_at_1_per_μm_eV": 1.53, "onset_above_band_gap_eV": 0.03, "onset_of_direct_absorption_at_10_per_μm_eV": 2.59, "direct_absorption_at_589_nm_per_μm": 4.1, "efficiency_of_an_ideal_solar_cell_0.5_μm_thick_by_direct_absorption_percent": 29.6}, "structure": {"cell": {"a": 4.716, "b": 7.906, "c": 6.086, "beta": 96.77}, "sites": [["Ag", "2a", -0.0144, 0, 0.2108], ["Ag", "2a", 0.0708, 0.1328, 0.7944], ["O", "2a", 0.2494, 0.4807, 0.4775], ["H", "2a", 0.2886, 0.3582, 0.4612], ["H", "2a", 0.434, 0.5436, 0.4974], ["At", "2a", 0.3529, 0.8044, -0.0304], ["F", "2a", 0.2969, 0.1575, 0.4748]], "relaxed_in": "r²SCAN+rVV10", "starting_structure": "a guess, made by putting other elements into another crystal's structure, with its cell estimated from like compounds, by learned potentials and a fit to DFT's volumes"}, "ground_state": {"method": "r²SCAN+rVV10", "program": "dft", "energy_above_hull_meV_per_atom": 0, "magnetic_order": "none"}, "notes_on_the_results": {"notes": ["Every transition is moved up by 0.58 eV, which makes the least direct gap 1.49 eV, as in HSE06. That is also its band gap.", "The transition across r²SCAN+rVV10's least direct gap, at Γ, is allowed: its Kane energy 2|p|²/m is 1.84 eV, as a mean over polarisations.", "Some polarisation reaches 1 per μm at 1.49 eV, and at 2.09 eV all of them do, a spread of 0.60 eV. The first polarisation lies along b and the last at 19° from c, 90° apart.", "Up to 8 eV, the mean ε₂, smoothed by 0.1 eV, has peaks of 4.5 at 4.1 eV and 5.1 at 6.6 eV.", "Light of 589 nm lies above the direct gap, so the index there is the real part of a complex one, which we haven't tested and which can change fast with the wavelength. The mean index rises by 0.0161 from 656 to 486 nm, for an Abbe number of 96.9, which doesn't count, since the crystal absorbs at or near those wavelengths.", "Sunlight (AM1.5G) offers 29.2 mA/cm² above the band gap of 1.49 eV, of which a film 500 nm thick on a mirror, with no reflection at its front, absorbs 27.0. With only the radiative loss of a perfect absorber with that gap, a film's efficiency would be 29.6%.", "Spin–orbit coupling, which is left out, narrows the least direct gap by 0.49 eV, and may move the onsets by as much. The absorption at 589 nm could then be much stronger. A solar cell's efficiency could be far from this one.", "The remaining notes are on the crystal's structure and ground state.", "The crystal's relaxation moved far from the starting structure.", "The crystal's strongest bonds, judged by their lengths, formed layers before its relaxation, and now form a three-dimensional network."]}, "run_times": {"this_property": ["HSE06 single point with band energies (14 atoms, 72 k-points, bands at 3 k-points): 29 s on 16 vCPUs (AMD EPYC).", "r²SCAN+rVV10 single point with independent-particle optics, 2 runs (14 atoms, 144 k-points): 15 s (1 k-point for the optics, 19 empty bands) and 9.3 min (47 empty bands, k·p interpolation between the k-points) on 16 vCPUs.", "Together these used 2.7 vCPU-hours."]}}